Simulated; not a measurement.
{"formula": "Hf5Co6Al", "space_group": "Immm", "property": "magnetocrystalline anisotropy and orbital moments", "method": {"name": "r²SCAN with spin–orbit coupling, in the projected form, by second variation, summed by tetrahedra, without the spins' canting", "program": "dft", "known_error": "On 20 ferromagnetic metals in our tests, given their measured structures and orders, it had the measured easy direction for 16 and the anisotropy constant within a factor of two for 10, but another order can reverse its sign. r²SCAN has no unique form for spins that can tilt. On 60 random magnets with small cells, in the DFT code but with smearing, older PAW data and coarser k-meshes, the spin–orbit part in its multicollinear form, which we trust less, differed from the projected form's by a median of 21%, and had the other sign for 6."}, "notes": ["The anisotropy field is 2K/M, the magnetic hardness is √(K/μ₀M²), and the bound on the energy product is for a coercivity as large as that field.", "With so heavy an element, second variation can be a third off a self-consistent result.", "The anisotropy is for 0 K, and includes the dipolar energy. We haven't tested the orbital moments against measurements.", "An element's sites are numbered as they come in the structure.", "The remaining notes are on the crystal's structure and ground state.", "r²SCAN puts the magnetic metals Cr, Fe and Co too low in energy beside many of their compounds, so one that has been made can seem unstable, most of all where that element is among its competing phases.", "r²SCAN can give a metal moments that are too large, or that the real one lacks, and can choose the wrong order."], "values": {"anisotropy_constant_MJ_per_m3": 0.59, "anisotropy_energy_meV_per_magnetic_atom": 0.11, "easy_axis": "c", "hard_axis": "a", "direction_is_clear_of_the_k_point_error": true, "anisotropy_field_T": 4.6, "magnetic_hardness_parameter": 2.69, "bound_on_the_energy_product_kJ_per_m3": 20, "spin_magnetisation_T": 0.32, "orbital_moments_μB": {"spins along c": {"Hf1": -0.002, "Hf2": -0.005, "Hf3": -0.016, "Co1": 0.044, "Co2": 0.063, "Al": 0.001}, "spins along b": {"Hf1": -0.011, "Hf2": 0.007, "Hf3": -0.018, "Co1": 0.054, "Co2": 0.059, "Al": 0.004}}}, "structure": {"cell": {"a": 4.409, "b": 6.251, "c": 13.248}, "sites": [["Hf", "2a", 0, 0, 0], ["Hf", "4i", 0, 0, 0.3408], ["Hf", "4j", 0.5, 0, 0.169], ["Co", "4h", 0, 0.2545, 0.5], ["Co", "8l", 0, 0.2492, 0.1666], ["Al", "2d", 0.5, 0, 0.5]], "relaxed_in": "r²SCAN", "starting_structure": "a calculated one from the Alexandria database"}, "ground_state": {"method": "r²SCAN", "program": "dft", "energy_above_hull_meV_per_atom": 26, "magnetic_order": "ferromagnetic"}, "notes_on_the_results": {"notes": ["Spin–orbit coupling is added to the collinear state by second variation. In r²SCAN the spin moments within atomic spheres are Hf1 −0.18, Hf2 −0.17, Hf3 −0.21, Co1 1.24, Co2 1.32 μB.", "The easiest direction is c. Spins along b cost 0.112 meV per magnetic atom more, and along a, the hardest, 0.152. The barrier between the first two is K = 0.59 MJ/m³, to within about 0.07 from the k-points and how they are summed.", "In meV per magnetic atom, the energy along b less that along c is made of +0.087 from spin–orbit coupling in second variation with smearing, +0.025 from removing the smearing and +0.000 from the dipolar fields between the atoms (without a sample's shape). Half the change in each element's spin–orbit energy is Hf +0.086, Co −0.020, Al +0.000. That splits what two elements cause together equally between them, and would add up to the first part if second order were exact.", "Orbital moments are means over a site's atoms, projected on orthogonalised (Löwdin) atomic orbitals, in second variation, and positive where parallel to the atom's spin.", "The dipolar part is summed over the spin density of the run without spin–orbit coupling. It leaves out each atom's field on itself, taking an atom to be all the points that lie nearest to it.", "In its projected form, r²SCAN sees the spin density only along the direction that is being tested, so a tilt of the spins away from that direction has no exchange field. Symmetry lets the spins cant when they lie along some of these directions. The projected form leaves out the energy of that canting, which can exceed the whole anisotropy, and reverse its sign.", "The finest k-mesh has 6,561 points. The directions' energies are summed on it by tetrahedra, which have no smearing but converge more slowly with the k-mesh. The density, the spin and orbital moments and the elements' shares have a Gaussian smearing of 0.1 eV. The PAW data and the cutoff, of 561 eV, are the defaults of the DFT code."]}, "run_times": {"this_property": ["r²SCAN single point (12 atoms, 243 k-points, spin-polarised): 29 s on 8 vCPUs (Intel Xeon).", "NumPy and SciPy, dipolar sum over the spin density: 5 s on 8 vCPUs (Intel Xeon).", "r²SCAN single point with force-theorem magnetic anisotropy, continued from the converged state, 2 runs (12 atoms, 243 k-points, spin-polarised): 6.4 min (1,944-point k-mesh for the non-self-consistent bands) and 13 min (6,561-point k-mesh for the non-self-consistent bands) on 8 vCPUs (Intel Xeon).", "Together these used 2.7 vCPU-hours."]}}